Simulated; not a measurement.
{"formula": "SrBr3", "space_group": "Pmmn", "property": "band gap", "method": {"name": "HSE06, without phonons or spin–orbit coupling", "program": "dft", "known_error": "In our tests HSE06 closed several narrow gaps, of up to 0.3 eV, and an optical one of 0.75 eV. A zero can also be false where the real crystal has a lower symmetry."}, "notes": ["The calculation keeps the crystal's symmetry, so it could miss a gap that needs orbitals or charges to order, or atoms to pair."], "caution": "The crystal's structure or ground state is in some doubt; see the notes after the results.", "structure": {"origin_choice": 2, "cell": {"a": 4.48, "b": 5.744, "c": 9.964}, "sites": [["Sr", "2a", 0.25, 0.25, 0.1714], ["Br", "2b", 0.25, 0.75, 0.0461], ["Br", "4e", 0.25, 0.0022, 0.6619]], "relaxed_in": "r²SCAN+rVV10", "starting_structure": "a calculated one from the Alexandria database"}, "values": {"band_gap_eV": 0.0}, "ground_state": {"method": "r²SCAN+rVV10", "program": "dft", "energy_above_hull_meV_per_atom": 33, "band_gap_eV": 0.0, "magnetic_order": "none"}, "notes_on_the_results": {"notes": ["The remaining notes are on the crystal's structure and ground state.", "Another structure of this formula, one from Alexandria in space group P2_1/m, lies 9 meV per atom below the crystal.", "In our runs, under 1% of the halogen-rich crystals that began from a measured structure were metals without moments. So the real crystal may distort, split its valences or take moments, and have a gap, though HSE06 seldom opened one in such a metal's own structure."]}, "run_times": {"this_property": ["HSE06 single point with band energies (8 atoms, 64 k-points, bands at 4 k-points): 20 s on 16 vCPUs (Intel Xeon)."]}}